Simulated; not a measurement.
{"formula": "MoSeS", "space_group": "R3m", "property": "vacancy", "of": {"defect": "Se vacancy", "charge": 0}, "method": {"name": "r²SCAN+rVV10 supercell, relaxed in a fixed cell", "program": "dft", "known_error": "In 25 pure metals the vacancy's energy was 0.3 eV from the measured one on average and up to 1.1 eV off, and five vacancies other than O's in compounds with a gap were 0.2 to 1.1 eV too low; no alloy or metallic compound was checked, and of magnetic compounds only two oxides, whose O vacancies were 0.3 and 0.9 eV too high."}, "notes": ["It is in a supercell of 75 atoms that repeats every 11.3 Å.", "In the compound the chemical potential of Se is at most its element's, and wherever it is lower, the vacancy costs less by as much.", "Only the neutral defect was calculated, though in a crystal with a gap a charged one may cost less."], "caution": "The crystal's structure or ground state is in some doubt; see the notes after the results.", "values": {"formation_energy_with_its_atom_put_in_its_element_eV": 2.73, "the_same_with_no_atom_moved_eV": 3.02, "element_as": "trigonal Se (space group P3_121)", "change_of_net_moment_muB": 0.0}, "structure": {"cell": {"a": 3.241, "c": 19.07}, "sites": [["Mo", "3a", 0, 0, 0], ["Se", "3a", 0, 0, 0.2447], ["S", "3a", 0, 0, 0.4131]], "relaxed_in": "r²SCAN+rVV10", "starting_structure": "a calculated one from the Open Quantum Materials Database"}, "ground_state": {"method": "r²SCAN+rVV10", "program": "dft", "energy_above_hull_meV_per_atom": 7, "magnetic_order": "none"}, "notes_on_the_results": {"notes": ["Relaxing moves the nearest atoms: 3 Mo by 0.01 Å inwards on average.", "The crystal's gap in r²SCAN+rVV10 is 0.94 eV, and the vacancy leaves 4.0 empty states in it, about 0.6 eV above the valence band. Its filled levels lie in the valence band or near it, so any electrons that it frees lie that low, which doesn't rule out a deep donor.", "A learned potential (PET-OMat) gave DFT its first guess, and found no other low minimum by pushing the atoms around this vacancy.", "The remaining notes are on the crystal's structure and ground state.", "At its size, the gap in r²SCAN+rVV10 is typically 20 to 40% too narrow, by our tests, and can be under half the real one."]}, "run_times": {"this_property": ["The learned potential PET-OMat, relaxations of a supercell with a vacancy (74 atoms, 1 defect position): 28 s on 16 vCPUs (Intel Xeon).", "r²SCAN+rVV10 relaxation in a fixed cell, 2 runs (4 k-points): 23 s (75 atoms, 4 steps) and 32 s (74 atoms, 6 steps) on 16 vCPUs (AMD EPYC).", "r²SCAN+rVV10 single point, 3 runs (74 atoms): from 28 s (4 k-points, spin-polarised) to 43 s (3×3×3 k-mesh) on 16 vCPUs (AMD EPYC), summing to 1.7 min.", "r²SCAN+rVV10 single point, 3 runs: from 5 s (3 atoms, 100 k-points) to 36 s (74 atoms, 4 k-points) on 4 vCPUs (AMD EPYC), summing to 48 s.", "Together these used 53 vCPU-minutes.", "Its runs, timed or not, include those on the perfect crystal, but not any shared ones behind its element's energy."]}}